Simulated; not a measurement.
{"formula": "Sr3W2O9", "space_group": "C2/c", "property": "pair of antisites", "of": {"defect": "Sr and W on each other's sites", "charge": 0}, "method": {"name": "r²SCAN supercell, relaxed in a fixed cell", "program": "dft", "known_error": "It wasn't checked against measurement; in seven tests a larger cell changed it by up to 0.34 eV, and may change it by more where the two atoms aren't neighbours or leave their sites."}, "notes": ["Only the neutral defect was calculated, though in a crystal with a gap a charged one may cost less.", "An element's sites are numbered in the order in which the structure lists them.", "The values leave out spin–orbit coupling.", "The remaining notes are on the crystal's structure and ground state.", "The measured crystal that matches it was made under high pressure, and may be only metastable at normal pressure.", "In a wide-gap oxide of Ti, V, Nb, Ta, Mo or W, the gap in r²SCAN is typically 0 to 15% below the measured edge of absorption, by our tests."], "values": {"energy_to_exchange_two_nearby_atoms_eV": null}, "structure": {"cell": {"a": 9.666, "b": 5.585, "c": 13.778, "beta": 103.15}, "sites": [["Sr", "4e", 0, 0.2405, 0.25], ["Sr", "8f", 0.1036, 0.2517, 0.5629], ["W", "8f", 0.1988, 0.259, 0.844], ["O", "4e", 0, 0.7472, 0.25], ["O", "8f", 0.1163, 0.2061, 0.0906], ["O", "8f", 0.1202, 0.4829, 0.9124], ["O", "8f", 0.158, 0.0075, 0.4061], ["O", "8f", 0.2441, 0.4295, 0.2614]], "relaxed_in": "r²SCAN", "starting_structure": "a measured one from the Crystallography Open Database"}, "ground_state": {"method": "r²SCAN", "program": "dft", "energy_above_hull_meV_per_atom": 17, "magnetic_order": "none"}, "notes_on_the_results": {"notes": ["Its energy isn't settled. Of the 51 atoms over 5.0 Å away, it moves 2 by more than the 0.5 Å that is allowed. The largest such move is O's 0.64 Å, so the supercell may be too small for it, or the crystal unstable. In a supercell of 112 atoms that repeats every 11.2 Å, the calculation gave 5.07 eV for the exchange of Sr2–W (3.45 Å). A lone swap's energy in this crystal may be very different, so nothing here counts as a value. A learned potential (PET-OMat) gave DFT its first guess."]}, "run_times": {"this_property": ["The learned potential PET-OMat, relaxations of a supercell with an antisite pair (112 atoms, 6 defect positions): 4.9 min on 16 vCPUs (AMD EPYC).", "r²SCAN relaxation in a fixed cell, 2 runs (112 atoms, 6 k-points): 75 s (7 steps) and 3.1 min (18 steps) on 16 vCPUs (AMD EPYC).", "r²SCAN single point, 4 runs: from 8 s (28 atoms, 60 k-points) to 83 s (112 atoms, 15 k-points) on 16 vCPUs (AMD EPYC), summing to 3.8 min.", "r²SCAN single point (28 atoms, 24 k-points): 16 s on 4 vCPUs (AMD EPYC).", "Together these used 3.5 vCPU-hours.", "Its runs, timed or not, include those on the perfect crystal."]}}